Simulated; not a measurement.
{"material": "amorphous W₇₈Ti₂₂", "nominal_atomic_percent": {"Ti": 22.0, "W": 78.0}, "how_its_cells_were_made": "The learned potential PET-MAD-S 1.6 cooled 6 melts of about 100 atoms (starting temperature 2900 to 3200 K) at 23 to 76 K/ps, with its pressure corrected to DFT's, to 45% of their starting temperature, and then to 300 K in a few ps. VASP, in r²SCAN at one k-point, without spin, then relaxed each glass's atoms and volume at 0 K. So fast a quench leaves more disorder than a real glass has, and the composition may really crystallise or unmix.", "cell": "Number 2 of 6. One cell's values scatter about the glass's.", "atoms_in_the_cell": {"Ti": 22, "W": 78}, "structure": {"method": "A learned potential's quench, relaxed in r²SCAN by VASP.", "cubic_cell_side_angstrom": 11.795, "positions_angstrom": {"Ti": [[2.84, 2.02, 5.41], [3.54, 9.51, 3.64], [3.14, 11.7, 10.44], [4.7, 5.25, 2.31], [2.25, 5.77, 1.34], [6.4, 8.8, 7.75], [7.75, 11.55, 4.45], [1.03, 1.48, 9.49], [3.17, 3.46, 8.35], [0.53, 7.66, 8.25], [7.13, 2.43, 5.12], [9.42, 8.36, 8.58], [3.34, 5.03, 5.88], [0.97, 3.53, 6.46], [11.48, 9.64, 6.47], [8.12, 2.17, 10.42], [4.02, 10.34, 6.44], [6.18, 4.05, 9.52], [2.43, 1.17, 2.88], [10.54, 10.92, 4.24], [3.49, 8.21, 8.23], [9.99, 4.13, 2.12]], "W": [[6.38, 11.75, 6.91], [3.4, 0.8, 7.72], [7.12, 8.92, 10.31], [2.97, 6.88, 3.69], [4.8, 10.34, 9.01], [10.02, 5.86, 7.06], [8.67, 9.81, 6.37], [6.15, 9.57, 5.05], [6.71, 1.31, 2.56], [4.72, 2.88, 3.52], [0.16, 1.89, 4.39], [10.87, 10.81, 8.8], [0.76, 6.36, 5.72], [8.68, 2.15, 1.05], [8.33, 8.98, 3.65], [10.27, 1.71, 8.67], [7.52, 8.86, 1.13], [5.84, 5.05, 4.88], [5.94, 10.41, 2.46], [2.11, 4.24, 3.8], [6.17, 7.28, 3.19], [0.17, 4.4, 8.58], [10.82, 3.23, 11.19], [7.25, 4.26, 2.5], [3.09, 10.62, 1.21], [11.6, 8.42, 10.77], [11.05, 4.52, 4.52], [8.53, 4.75, 11.6], [9.39, 0.52, 6.37], [7.31, 11.75, 0.04], [0.78, 8.75, 4.03], [11.16, 1.31, 1.86], [8.15, 11.21, 8.99], [1.52, 8.36, 1.38], [1.55, 4.06, 10.85], [7.6, 7.18, 6.13], [4.98, 7.33, 10.12], [4.27, 7.81, 1.07], [7.7, 6.42, 9.15], [2.22, 8.45, 6.11], [10.63, 8.83, 1.88], [4.7, 7.56, 5.65], [1.95, 6.69, 10.66], [1.55, 1.33, 0.3], [3.84, 2.38, 10.52], [7.45, 4.58, 6.97], [1.72, 11.21, 5.08], [6.02, 3.2, 0.48], [1.72, 10.5, 8.3], [7.64, 2.06, 7.87], [10.31, 0.63, 11.09], [9.02, 11.2, 1.98], [9.25, 1.95, 3.72], [2.66, 9.13, 10.64], [10.25, 7.66, 4.83], [2.47, 5.82, 8.26], [10.65, 6.05, 9.87], [9.49, 9.99, 11.2], [0.18, 6.34, 2.98], [9.86, 3.16, 6.36], [0.56, 10.79, 11.35], [0.68, 10.88, 2.39], [4.63, 0.92, 0.9], [9.08, 7.39, 11.45], [4.88, 0.34, 4.47], [5.83, 0.83, 9.74], [8.95, 6.6, 2.28], [0.39, 0.69, 6.83], [8.51, 5.2, 4.56], [5.19, 2.75, 6.76], [9.12, 4.1, 8.95], [4.12, 5.06, 11.2], [6.49, 6.29, 0.32], [11.35, 6.04, 0.55], [0.65, 3.58, 1.8], [5.26, 5.9, 7.71], [5.18, 10.07, 11.63], [3.23, 3.27, 1.27]]}}, "density": {"method": "The volume that VASP's r²SCAN gave after the learned potential's quench.", "known_error": "Against 31 measured amorphous metals it was 3% high on average, and its root-mean-square error in a change was 9%.", "g_per_cm3": 15.6}, "resistivity": {"method": "Calculated by the Kubo–Greenwood formula, in r²SCAN without spin, by our plane-wave PAW DFT code, at 500 eV on a shifted 3×3×3 mesh. The formula's delta function is broadened to a half-width of 0.1 eV at 1/e of its height. The conductivity is averaged over the axes. The structure is VASP's relaxed one, with no thermal motion, so the temperature enters only by the Fermi function. Spin–orbit coupling, localisation beyond the cell, and a real sample's impurities, voids and surfaces are left out.", "known_error": "It narrowly missed our bar on 93 measured amorphous metals with under 40% of Mn, Fe and Co. It was about 10% low on average, and the root-mean-square error of the logarithm was 26% (32% among films), against 53% for one constant. By a split made afterwards, the 71 that are based on transition metals give 21% against 28%, with 83% of clearly different pairs in the right order, where our bar is 85%. All ten that measure over 300 µΩ cm came out at 0.4 to 0.7 of that. Only one of the 93 held nitrogen, and none was a boride or phosphide of an early transition metal.", "cautions": ["Some of these results are doubtful; see the notes after them."], "at_300_k_microohm_cm": 139.0, "at_other_broadenings_microohm_cm": {"0.05 eV": 144.0, "0.2 eV": 139.0, "0.4 eV": 140.0}, "notes_on_the_results": {"cautions": ["In this cell, Bragg reflections are stronger than in most of our glasses, and such partial order can lower the resistivity.", "Among the checked alloys that were calculated at 100 to 200 µΩ cm, one constant did as well as this method (22%), so a small difference from another such alloy may not be real."]}}, "density_of_states": {"method": "Our sums over the same levels, in r²SCAN without spin, by our plane-wave PAW DFT code, each broadened by exp(−x²/s²) with s = 0.15 eV, and counting both spins.", "known_error": "It wasn't checked against measurements. A measured Sommerfeld coefficient is larger than the bare one, by the electrons' coupling to vibrations and spins.", "at_the_fermi_level_per_ev_and_atom": 0.78}, "run_times": ["r²SCAN ground state and Kubo–Greenwood sums in our DFT code (100 atoms): 321 s on 16 vCPUs (AMD EPYC)."]}